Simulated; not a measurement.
{"property": "capture of carriers at a defect's level", "host": "zinc-blende InP", "formula": "InP", "space_group": "F-43m", "defect": "Au on a site of In", "symbol": "Au_In", "level": "(+1/0)", "series": ["Capture at the levels of Au_In in zinc-blende InP", "Capture at the (+1/0) level of Au_In in zinc-blende InP, alone and with a neighbouring defect", "Capture at the (+1/0) level of defects on a site of In in zinc-blende InP", "Capture at the (+1/0) level of Au on a cation's site, in several hosts"], "method": "Every value is calculated by DFT, and not measured, in our plane-wave PAW DFT code. Each is under its method's name: the screened hybrid HSE06; DD-r²SCAN, which is r²SCAN with a share of 1/ε∞ = 0.103 of unscreened exact exchange; the middle-range hybrid HISS; or plain r²SCAN, whose gap is too narrow. The cell has 216 sites, on r²SCAN's lattice, with one mean-value k-point and smooth cutoffs centred on 330 eV (HSE06 and HISS) and 420 eV (DD-r²SCAN and r²SCAN). Each charge's start came from a search of many sites, shapes and spins in r²SCAN and HSE06. HSE06 relaxed those starts. To find two states that a downhill path joins, one charge's structure is then given the other charge and relaxed. Each method relaxed both states at those spins, and followed each along the line through the minima, with closed shells kept unpolarised. Lower electronic states were searched for at both minima's structures, and not at the other points. The points take a looser SCF tolerance than the default, which moved a test's energy by under 0.2 meV. Where the carrier leaves its orbital on the defect, the difference of the two curves is extended as a straight line. Levels have Kumagai and Oba's correction (Phys. Rev. B 89, 195205), and count from that method's own band edges. The ions beyond the cell are added, as a second vibration that a point charge displaces, to the relaxation energies, Huang–Rhys factors, light, barriers and cross-sections. Cross-sections follow Alkauskas, Yan and Van de Walle (Phys. Rev. B 90, 075202), on each method's anharmonic curves. All take HSE06's electron–phonon coupling with the bands within 26 meV of the edge, uncorrected for the cell's charge, and a point charge's Sommerfeld factor at HSE06's harmonic mean mass. That analysis is by our own code. There is no spin–orbit coupling, dispersion term, vibrational entropy or narrowing of the gap by vibrations.", "lab_check": {"result": "This kind missed most of the marks that were set before it was compared with measurements. Only its levels passed. The figures are HSE06's, mostly for Si, Ge and GaN, and no gate oxide or silicon nitride was checked.", "levels": "Passed in HSE06 and DD-r²SCAN, and missed in the other two. 55 of 57 were found, and missed by 0.13 eV on average (10% of the gap), and by up to 0.67. DD-r²SCAN's missed by 0.13, HISS's by 0.18 and r²SCAN's by 0.28. Differences within a host missed by 0.14 eV, which is 90% of their mean size, though those over 0.2 eV had the right sign in 93% of pairs. The only three in oxides (Ga₂O₃ and ZnO) were all about 0.4 eV too shallow (34 to 71% of their depth). HSE06's gaps of GaN and AlN are 8% too narrow, and the other hybrids' 5 to 16% too wide. Oxides' gaps may be further off.", "relaxation_energies": "Missed. 20 were too large by 0.17 eV on average (53% of the measured mean), as an offset and not a factor, and the other hybrids' were larger still. In GaN about 0.07 eV of that comes from how the measured ones are defined. Changes within a host were good to 28%, and those over 0.1 eV had the right sign in 96% of pairs. Ten phonon energies were 37% too low, largely as they leave out the ions beyond the cell.", "light": "Missed. All 16 energies were too low, by 0.45 eV on average (17%; DD-r²SCAN's missed by 12% and HISS's by 11%) and by up to 1.3 in ZnO, though changes over 0.2 eV within a host all had the right sign. Ten widths in GaN were within 11% on average, but their order was unreliable.", "cross_sections": "Missed badly. 30 of 44 got a value. The 16 that release under three times their relaxation energy were off by a median factor of 10, and by up to 10⁵. The other 14 were off by a median factor of about 6,000, and by up to 10¹⁰ or more, nearly all too low, as were all 7 at attractive centres.", "barriers": "Missed. The cross-sections' own had a value for only 11, which missed by 0.02 eV on average, or as much as their size. Of the 16 classical barriers on the curves, 8 were under 0.1 eV, and the rest were 0.12 to 2.3 eV. So a high barrier or a small cross-section here doesn't show that the real capture is slow."}, "known_error": "A random sample, of 69 levels of 25 defects, was repeated in HSE06 in a cell about twice as large, at one k-point. In gaps over 2 eV the levels moved by 0.3% of the gap on average, the relaxation energies by 1.5% of their mean and the barriers by 5% of theirs. In narrower gaps those were 1.3%, 7% and 27%, the last mostly in a few cases. Cross-sections typically moved under twofold, but at worst by over 10⁵ (in Ge). By the later, fuller set of those repeats, about one in nine distances between the minima, and one in seven Huang–Rhys factors, moved by 10% or more. Searching 26 crossings in all coordinates changed their barriers by about 20% of their mean, and lowered 5 by over 0.1 eV. In a small cell, VASP's HSE06 repeated 172 sums of the two relaxation energies to 0.3% of their mean in the wider gaps, and to 0.5% in the narrower. In one more it ended in another electronic state, and was 55% higher. A barrier that rests on an extended curve is rough. Searching 47 defects again, with three times the random moves, found a state that was over 0.1 eV lower at 5 of their 154 stable charges (3%), all in oxides.", "definitions": "Q is the mass-weighted distance along the straight line from the higher charge's minimum (x = 0) to the lower's (x = 1). A charge's relaxation energy is its energy at the other's structure above its own minimum. Its phonon energy is from the cell's curvature along Q about that minimum, and its Huang–Rhys factor counts the phonons in its relaxation. A barrier on the curves is the least classical energy at which the two states meet, with the carrier at its band's edge. Tunnelling or a crossing off the line can make a real activation energy far lower, and a repulsive centre's field adds to it. Marcus's is (released − λ)²/4λ, for the mean relaxation energy λ, where the two are within twofold. A capture is inverted if it releases more than the final charge's relaxation energy. Light's energies are vertical ones, between the level and that band's edge. They're given where they lie in the gap and both charges keep the carrier on the defect, and don't show that it glows. A width is at half height, for a Gaussian. It takes one vibration along the line for all those in the cell, and so is narrower than they would give wherever soft and stiff ones both take part. A cross-section is for direct capture by many phonons alone, into one final structure, and is the coefficient over √(3kT/m), with the density-of-states mass. It leaves out capture through excited or hydrogen-like states, other vibrations, Auger capture and light, so a real one can be far larger. The carrier is taken to be in its band, though many oxides trap holes by themselves. A host's atom between the sites, with an empty site beside it, has sometimes just swung aside by about 1 Å, with its bonds whole. A small v is a vacancy.", "notes_with_values_in_HSE06_unless_they_name_another_method": ["Some of these results are doubtful; see the notes after them."], "band_gap_eV": {"HSE06": 1.35, "DD-r²SCAN": 1.48, "HISS": 1.73, "r²SCAN": 1.03}, "level_above_valence_band_eV": {"HSE06": 0.05, "DD-r²SCAN": 0.11, "HISS": 0.12, "r²SCAN": -0.03}, "distance_between_the_minima_u½Å": {"HSE06": 2.97, "DD-r²SCAN": 2.99, "HISS": 2.97, "r²SCAN": 2.82}, "longest_move_of_an_atom_Å": {"HSE06": 0.13, "DD-r²SCAN": 0.13, "HISS": 0.13, "r²SCAN": 0.12}, "part_of_each_relaxation_energy_from_ions_beyond_the_cell_eV": 0.03, "states": [{"charge": 1, "net_spin_μB": 3, "structure_in_HSE06": "One Au lies on a 4-fold site of In, with 4 P at 2.46 to 2.47 Å.", "relaxation_energy_eV": {"HSE06": 0.14, "DD-r²SCAN": 0.14, "HISS": 0.17, "r²SCAN": 0.12}, "phonon_energy_meV": {"HSE06": 10, "DD-r²SCAN": 10, "HISS": 11, "r²SCAN": 10}, "Huang_Rhys_factor": {"HSE06": 12.0, "DD-r²SCAN": 11.0, "HISS": 13.0, "r²SCAN": 9.8}}, {"charge": 0, "net_spin_μB": 2, "structure_in_HSE06": "One Au lies on a 4-fold site of In, with 4 P at 2.42 to 2.48 Å.", "relaxation_energy_eV": {"HSE06": 0.15, "DD-r²SCAN": 0.15, "HISS": 0.18, "r²SCAN": 0.12}, "phonon_energy_meV": {"HSE06": 11, "DD-r²SCAN": 11, "HISS": 12, "r²SCAN": 10}, "Huang_Rhys_factor": {"HSE06": 12.0, "DD-r²SCAN": 12.0, "HISS": 13.0, "r²SCAN": 10.0}}], "electron_capture": {"reaction": "Au_In(+1) + e⁻ → Au_In(0)", "centre": "attractive", "energy_released_eV": {"HSE06": 1.3, "DD-r²SCAN": 1.37, "HISS": 1.61, "r²SCAN": 1.06}, "barrier_rests_on_an_extended_curve_in": "HSE06, DD-r²SCAN, HISS and r²SCAN", "barrier_on_the_curves_eV": {"HSE06": 2.0, "DD-r²SCAN": 2.34, "HISS": "over 2.5", "r²SCAN": 1.71}, "Marcus's_barrier_eV": {"HSE06": 2.25, "DD-r²SCAN": "over 2.5", "HISS": "over 2.5", "r²SCAN": 1.82}, "emitted_light_eV": {"HSE06": 1.15, "DD-r²SCAN": 1.22, "HISS": 1.43, "r²SCAN": 0.93}, "its_width_at_0_K_eV": {"HSE06": 0.12, "DD-r²SCAN": 0.12, "HISS": 0.13, "r²SCAN": 0.11}, "doubts_on_the_cross_section": "In HSE06 the capture releases over three times its relaxation energy, where one vibration gives far too little, and other routes usually take over. An attractive centre often captures much faster through its hydrogen-like states.", "direct_multiphonon_cross_section_at_300_K_cm²": {"HSE06": "under 1e-24", "DD-r²SCAN": "under 1e-24", "HISS": "under 1e-24", "r²SCAN": "under 1e-24"}, "in_HSE06": {"coupling_eV_per_u½Å": 0.003, "coupling_taken_at": "Au_In(0)", "Sommerfeld_factor_at_300_K": 3.8}}, "hole_capture": {"reaction": "Au_In(0) + h⁺ → Au_In(+1)", "centre": "neutral", "energy_released_eV": {"HSE06": 0.05, "DD-r²SCAN": 0.11, "HISS": 0.12, "r²SCAN": -0.03}, "barrier_on_the_curves_eV": {"HSE06": 0.02, "DD-r²SCAN": 0.0, "HISS": 0.0, "r²SCAN": 0.05}, "Marcus's_barrier_eV": {"HSE06": 0.02, "DD-r²SCAN": 0.0, "HISS": 0.0, "r²SCAN": 0.05}, "absorbed_light_that_frees_the_carrier_eV": {"HSE06": 0.2, "DD-r²SCAN": 0.26, "HISS": 0.3, "r²SCAN": 0.1}, "direct_multiphonon_cross_section_at_300_K_cm²": {"HSE06": 1.2e-14, "DD-r²SCAN": 3.8e-14, "HISS": 2.8e-14, "r²SCAN": 1.4e-15}, "its_range_among_the_hybrids_in_decades": 0.5, "in_HSE06": {"coupling_eV_per_u½Å": 0.017, "coupling_taken_at": "Au_In(+1)", "Sommerfeld_factor_at_300_K": 1.0, "coefficient_at_300_K_cm³_per_s": 1.7e-07, "cross_section_cm²": {"150 K": 1.4e-14, "450 K": 1e-14}, "its_activation_energy_near_300_K_eV": -0.01}}, "agreement_between_methods": {"the_level_lies": {"in the gap's lower half": "HSE06, DD-r²SCAN and HISS", "outside the gap": "r²SCAN"}, "the_lower_barrier_on_the_curves_is": {"the hole's": "HSE06, DD-r²SCAN, HISS and r²SCAN"}, "the_electron's_capture_is": {"inverted": "HSE06, DD-r²SCAN, HISS and r²SCAN"}, "the_hole's_capture_is": {"not inverted": "HSE06, DD-r²SCAN, HISS and r²SCAN"}, "range_of_λ_among_the_hybrids_as_percent_of_its_mean": 19}, "atoms_in_HSE06": {"orbital_that_takes_the_carrier": "By Löwdin's projections at x = 0.5 and one k-point, which can make like atoms differ, it has 32% on P4 (mostly p), 14% on Au1 (mostly d), 6% on P3 (mostly p) and 5% on P2 (mostly p), and 8% on the half of the atoms that is furthest from the defect.", "bonds_and_near_distances_that_change_most_Å_from_+1_to_0": ["In4–P4 2.589 → 2.540", "In3–P4 2.589 → 2.542", "In5–P4 2.589 → 2.543", "P4–Au1 2.467 → 2.423", "In2–P3 2.583 → 2.547", "In1–P2 2.583 → 2.549"], "columns": "atom | place at x = 0, in Å from the defect's middle | move to x = 1, in Å | moments at x = 0 and 1, in μB | Bader charges likewise", "nearest_atoms": ["Au1 | 0.00 0.00 0.00 | -0.07 0.07 -0.08 | 0.51 0.39 | -0.11 -0.12", "P1 | -1.44 -1.41 1.41 | 0.07 -0.01 0.01 | 0.29 0.26 | -0.69 -0.69", "P2 | 1.41 1.45 1.40 | 0.01 -0.07 0.01 | 0.29 0.26 | -0.68 -0.69", "P3 | 1.41 -1.40 -1.45 | 0.01 -0.01 0.07 | 0.29 0.26 | -0.68 -0.69", "P4 | -1.42 1.43 -1.43 | -0.05 0.05 -0.04 | 0.33 0.05 | -0.66 -0.79", "In1 | 2.92 0.01 2.92 | 0.01 -0.01 0.01 | 0.03 0.01 | 0.98 0.98", "In2 | 2.92 -2.92 -0.01 | 0.02 -0.01 0.01 | 0.03 0.01 | 0.98 0.97", "In3 | -2.95 -0.01 -2.95 | -0.01 0.06 -0.01 | 0.03 0.01 | 0.98 0.98", "In4 | -2.95 2.95 0.01 | -0.02 0.02 -0.06 | 0.03 0.01 | 0.98 0.98", "In5 | 0.01 2.95 -2.95 | -0.06 0.01 -0.01 | 0.03 0.01 | 0.98 0.98"]}, "curves_in_HSE06": {"columns": "x | Q in u½Å | the cell's energy in eV above its own minimum, of Au_In(+1) | of Au_In(0). Brackets mark a point that the curve leaves out, as one charge's electrons are changing their state there or before it, and a dash one that wasn't obtained.", "points": ["-4.90 | -14.54 | 2.566 | –", "-3.52 | -10.45 | 1.383 | –", "-2.28 | -6.77 | 0.595 | –", "-1.10 | -3.27 | 0.140 | (0.331)", "0.00 | 0.00 | 0.000 | 0.125", "0.25 | 0.74 | 0.007 | 0.071", "0.50 | 1.48 | 0.029 | 0.032", "0.75 | 2.23 | 0.065 | 0.008", "1.00 | 2.97 | 0.115 | 0.000", "2.04 | 6.07 | (0.357) | 0.146", "3.11 | 9.23 | – | 0.607", "4.18 | 12.42 | – | 1.402", "5.32 | 15.79 | – | 2.598"]}, "host_crystal": {"primitive_cell_Å": ["2.9534 -2.9534 0.0000", "-2.9534 0.0000 -2.9533", "2.9534 2.9534 0.0000"], "supercell_matrix": [[-3, -6, -3], [-3, 0, 3], [-3, 0, -3]], "nearest_image_Å": 17.7, "means_over_directions_in_r²SCAN": {"optical_permittivity": 9.74, "static_permittivity": 12.7, "mean_longitudinal_optical_phonon_meV": 42}, "masses_of_one_band_and_valley_in_HSE06": {"electron": {"density_of_states": 0.081, "harmonic_mean": 0.081}, "hole": {"density_of_states": 0.68, "harmonic_mean": 0.17}}}, "notes_on_the_results": {"notes_with_values_in_HSE06_unless_they_name_another_method": ["In the search for starts Au_In(+1) had another spin within 0.1 eV, so its spin is undecided.", "At the other charge's structure Au_In(+1) has a lower electronic state than the one whose values are given: by 0.10 eV in r²SCAN (net spin 1 μB).", "In the search for starts Au_In(0) had another spin within 0.1 eV, so its spin is undecided.", "In r²SCAN the level lies outside the gap, so one of the two charges would give up its carrier to a band.", "In this host bonds that should be equal can come out slightly unequal. "]}, "run_times": ["HSE06 relaxation and search for lower electronic states in our DFT code, 3 runs (216 atoms): 45 to 55 s each on one H100.", "HSE06 in our DFT code: both charges' relaxations, the points of both curves, and the searches for lower electronic states (216 atoms): 460 s on one H100.", "HSE06 relaxation of the perfect supercell, and band edges in the primitive cell, in our DFT code (216 atoms): 14 s on one H100.", "HSE06 electron–phonon couplings with the band edges in our DFT code (216 atoms): 338 s on one H100.", "DD-r²SCAN in our DFT code: both charges' relaxations, the points of both curves, and the searches for lower electronic states (216 atoms): 679 s on one H100.", "DD-r²SCAN relaxation of the perfect supercell, and band edges in the primitive cell, in our DFT code (216 atoms): 22 s on one H100.", "HISS in our DFT code: both charges' relaxations, the points of both curves, and the searches for lower electronic states (216 atoms): 590 s on one H100.", "HISS relaxation of the perfect supercell, and band edges in the primitive cell, in our DFT code (216 atoms): 26 s on one H100.", "r²SCAN in our DFT code: both charges' relaxations, the points of both curves, and the searches for lower electronic states (216 atoms): 3,924 s on 32 vCPUs (AMD EPYC 9755).", "r²SCAN relaxation of the perfect supercell, and band edges in the primitive cell, in our DFT code (216 atoms): 84 s on 32 vCPUs (Intel Xeon)."]}